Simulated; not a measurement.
{"formula": "Ra2GdCu2CoO7", "space_group": "Pmmm", "property": "orbital make-up of the electronic states", "method": {"name": "r²SCAN+U (U = 3 eV on Cu and 2.3 eV on Co), with Löwdin's projections of the states", "program": "our DFT code", "known_error": "In our tests on eleven compounds of Cr to Ni, VASP's U, which acts on other orbitals than our DFT code's, gave the d states 1 to 9 points more of the valence edge, in one made the lowest empty state another band's, and moved the d states' centre up by up to 0.4 eV and the anion's p down by up to 0.6 in the five where those were compared, while another choice of orbitals often changes a share by 10 to 60% of itself."}, "notes": ["Our DFT code projects the states on free atoms' orbitals, made orthogonal by Löwdin's method, and our own script averages over energy, so counts and shares are approximate.", "A shell's centre is the mean energy of the middle 80% of its filled states, over all its element's atoms, and its marks are the means around their 10% and 90% points. Its count includes its share of the bonds, so a formally empty shell has one too.", "What a shell has below the lowest energy that is counted, as in the 2s bands of N, O and F, is left out, so its count can be short.", "r²SCAN puts Gd's filled 4f states about 3 eV too high, and its empty ones too low.", "Energies are from the valence-band top, and states are counted down to −12 eV. A shell may have gaps between its marks, so its centre is a mean and needn't be a level. Weight in a distant band can pull a mark far out, and the centre too.", "The U lowers the filled states of the shell that it acts on and raises the empty ones, so these figures depend on its size.", "The shares of the highest filled and the lowest empty state are means over any states that are degenerate with them. Those within 0.3 eV can differ, since a flatter band nearby can outweigh that state.", "The rest of the states lies in shells that aren't named, such as most elements' outer s, or in no orbital, as between the atoms. Most metals' empty p shells aren't projected on, so their neighbours' counts and shares take in part of that weight.", "The empty d shell of Ra is projected on for the shares, and not for the counts.", "The d shells of Ra and Gd are wide enough to take in part of the neighbours' states, so their weight in the filled states can be too high.", "These states are calculated without spin–orbit coupling, which would split Gd 4f.", "The remaining notes are on the crystal's structure and ground state.", "Nearly all the compounds of Ra from which the hull is built are copies of like elements' compounds, so a missing competing phase is likelier than usual.", "In our tests on ten oxides and oxychlorides of divalent Cu, the gap in r²SCAN with a U missed measured ones by 0.4 eV on average, and was from 1.0 too narrow to 0.4 too wide.", "r²SCAN+U can choose the wrong magnetic order, or give one to a crystal that really has none.", "Where Cu is beyond divalent, the gap and the moments can be false: r²SCAN with a U gave both to LaCuO₃, whose films are paramagnetic metals (Wang et al., arXiv:2504.07369, 2025)."], "caution": "The crystal's structure or ground state is in some doubt; see the notes after the results.", "structure": {"cell": {"a": 3.91, "b": 3.899, "c": 12.062}, "sites": [["Ra", "2q", 0, 0, 0.313], ["Gd", "1a", 0, 0, 0], ["Cu", "2t", 0.5, 0.5, 0.1347], ["Co", "1h", 0.5, 0.5, 0.5], ["O", "1d", 0.5, 0, 0.5], ["O", "2r", 0, 0.5, 0.121], ["O", "2s", 0.5, 0, 0.1199], ["O", "2t", 0.5, 0.5, 0.3514]], "relaxed_in": "r²SCAN+U (U = 3 eV on Cu and 2.3 eV on Co)", "starting_structure": "a guess, made by putting other elements into another crystal's structure, with its cell estimated from like compounds, by learned potentials and a fit to DFT's volumes"}, "values": {"filled_shells": {"Gd 5d": {"electrons_per_atom": 1.2, "centre_eV": -3.39, "lower_mark_eV": -5.9, "upper_mark_eV": -1.6}, "Gd 4f": {"electrons_per_atom": 7.1, "centre_eV": -3.02, "lower_mark_eV": -3.3, "upper_mark_eV": -2.4}, "Cu 3d": {"electrons_per_atom": 9.2, "centre_eV": -4.05, "lower_mark_eV": -5.7, "upper_mark_eV": -1.8}, "Co 3d": {"electrons_per_atom": 7.1, "centre_eV": -3.7, "lower_mark_eV": -5.6, "upper_mark_eV": -1.1}, "O 2p": {"electrons_per_atom": 5.1, "centre_eV": -2.53, "lower_mark_eV": -5.4, "upper_mark_eV": -0.8}}, "shares_within_0.3_eV_of_the_valence_band_top_percent": {"O 2p": 70, "Co 3d": 22, "Ra 6d": 2, "Cu 3d": 1, "the rest": 4}, "shares_within_0.3_eV_of_the_conduction_band_bottom_percent": {"Co 3d": 49, "O 2p": 28, "Ra 6d": 3, "Cu 3d": 3, "the rest": 16}, "shares_of_the_highest_filled_state_percent": {"O 2p": 75, "Co 3d": 20, "Ra 6d": 1, "the rest": 5}, "shares_of_the_lowest_empty_state_percent": {"Co 3d": 53, "O 2p": 24, "Ra 6d": 3, "Cu 3d": 1, "the rest": 19}}, "ground_state": {"method": "r²SCAN+U", "program": "our DFT code", "energy_above_hull_meV_per_atom": 30, "magnetic_order": "antiferromagnetic"}, "notes_on_the_results": {"notes": ["The remaining notes are on the crystal's structure and ground state.", "The electrons with a U may settle in several states, and this is the lowest that a search found in this cell."]}, "run_times": {"this_property": ["Our DFT code, r²SCAN+U single point with density of states, 2 runs (26 atoms, 6×6×6 k-mesh, 11×11×11 k-mesh for the density of states, spin-polarised): 17 min each on 16 vCPUs (Intel Xeon).", "Of these, the runs added for the analysis of the shells (methods run: r²SCAN+U) used 4.5 vCPU-hours.", "Of these, the runs added for the analysis of the band edges (methods run: r²SCAN+U) used 4.5 vCPU-hours.", "A calculation may also rest on runs that weren't added for it."]}}